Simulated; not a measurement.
{"formula": "LaAu2", "space_group": "P6/mmm", "property": "electron–phonon coupling and superconductivity", "method": {"name": "An attempt at harmonic phonons and their coupling to the electrons by linear response in PBEsol, with spin–orbit coupling", "program": "dft", "known_error": "In our tests on 11 heavy superconductors it gave 0.4 to 3.4 times the measured transition temperatures, and typically 0.8 times."}, "notes": ["The second relaxation has no spin–orbit coupling.", "It's in PBEsol since we don't run r²SCAN's linear response with spin–orbit coupling."], "values": {"electron_phonon_coupling_lambda": null, "superconducting_temperature_K": null}, "structure": {"cell": {"a": 4.757, "c": 3.721}, "sites": [["La", "1a", 0, 0, 0], ["Au", "2d", "1/3", "2/3", 0.5]], "relaxed_in": "r²SCAN", "starting_structure": "a calculated one from the Materials Project"}, "ground_state": {"method": "r²SCAN", "program": "dft", "energy_above_hull_meV_per_atom": 0, "magnetic_order": "none"}, "notes_on_the_results": {"notes": ["No value is given. In PBEsol it has an imaginary harmonic phonon, of 2.3i meV at q = (0.5, 0, 0.4) in the reciprocal axes of the cell that is given. The crystal may distort, or be held by its atoms' own motion, or the functional may be wrong. A mode this small can also come from too few k-points. In that phonon, Au has 67% of the atoms' mean square displacement and La 33%. That displacement is 67% along c and 33% in the plane of a and b. Of the mean square motion between Au and its nearest neighbours (Au), nearly all is across the bonds. The interpolated phonons have a larger imaginary one, of 3.1i meV, which may be a real instability or the interpolation's fault. There were 2 runs, in which the phonons' mesh, the k-points and the Fermi surface's mesh stood for supercells of the following widths. At 14, 28 and 85 Å, a calculated phonon was imaginary, at 0.7i meV. At 18, 36 and 108 Å, a calculated phonon was imaginary, at 2.3i meV. For the linear response, the crystal was first relaxed again in PBEsol, where its volume is 4.4% smaller and its cell's proportions change by 3%.", "The remaining notes are on the crystal's structure and ground state.", "The crystal's relaxation began in space group Imma with 6 atoms in the primitive cell, and ended within 0.03 Å of the higher symmetry of space group P6/mmm."]}, "run_times": {"this_property": ["PBEsol single point (3 atoms, 150 k-points): 3 s on 4 vCPUs (AMD EPYC).", "PBEsol relaxation, 2 runs (3 atoms, 6 steps): 5 s (640 k-points) and 12 s (3,724 k-points) on 4 vCPUs (AMD EPYC).", "PBEsol+SOC DFPT electron–phonon coupling with its ground state, Boltzmann resistivity and Eliashberg equations, completed despite an imaginary phonon, 2 runs (3 atoms): 5.1 min (288 k-points, 36-point q-mesh, 7,776-point fine k- and q-mesh) and 9.5 min (640 k-points, 80-point q-mesh, 17,280-point fine k- and q-mesh) on 60 vCPUs (Intel Xeon).", "Together these used 15 vCPU-hours."]}}